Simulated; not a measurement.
{"material": "Hf₃Ge₂ on CdZnTe₂(001)", "family": "metallic compounds on III–V and II–VI semiconductors", "design": {"semiconductor": "CdZnTe2", "face": "(001)", "contact": "Hf3Ge2"}, "name": "Hf₃Ge₂ on CdZnTe₂(001)", "semiconductor": "CdZnTe2", "semiconductor_face": "(001)", "contact": "Hf3Ge2", "contact_structure": "U₃Si₂ type", "contact_space_group": "P4/mbm", "spin": "none, so any magnetic order is left out", "terminating_element": null, "segregated_element": null, "method": "Periodic cells of alternating semiconductor and contact, each with two interfaces and its own orientation of the contact, which takes the strain. The learned potential PET-MAD chose each cell's endings and arrangement. Our DFT code then relaxed all but the semiconductor's middle in r²SCAN (PAW, 480 eV). A barrier joins r²SCAN's Fermi level to the bulk's HSE06 band edges through the electrostatic potential in that middle, with spin–orbit coupling in the valence edge. It and the interface energy are means of the cell's two interfaces. The interface energy is against the bulk semiconductor and the strained contact, whose strain energy is the learned potential's, at the chemical potentials given, and against the pure element for any added atoms. A relaxation has settled once its forces are under 0.12 eV/Å and the next step promises under 0.03 eV, or once they are under 0.35 eV/Å and two steps have gained under 0.03 eV.", "check_against_measurements": {"summary": "This method failed its comparison with measurements on such contacts. Against 47 published barriers of cleanly laid contacts on III–V crystals, nearly all pure metals and two on an antimony-covered face, it was 0.30 eV off (root mean square), and 0.19 eV too low on average. The difference between two contacts on one crystal was 0.22 eV off, which is worse than the 0.17 eV of predicting none, though the difference between two semiconductors under one metal did beat that. These compounds, the ordered alloys and interface energies are unchecked. So these values are this method's, and aren't known to be a real contact's.", "properties": {}}, "notes": ["with one cell, the barrier is that of the arrangement found, and another search could give a different one", "every interface is clean and at 0 K; the search lets the outer 3 to 4 Å of each crystal mix, which for a reactive metal can take up most or all of the contact, as that may be only 11 Å thick", "the search is short and can miss the lowest arrangement, and the barriers have no image lowering or band bending", "the k-mesh is shifted to leave out the zone's centre, so states at a band's very edge aren't sampled; a negative barrier means that the Fermi level lies in the band, and its size is rough", "VASP supplied the band edges' small steps from the k-mesh to the true extrema, and the spin–orbit shift", "CdZnTe₂ is an ordered crystal, which stands for the alloy with equal parts", "a parent compound's calculated gap is 0.2 to 0.4 eV too narrow, so this crystal's is probably narrower than the real alloy's", "the comparison with measurements above has no II–VI crystal; in a separate one, electron barriers on ZnS, ZnTe and CdTe were nearly 0.4 eV too low"], "caution": "Some of these results are doubtful; see the notes after them.", "electron_barrier_eV": 0.97, "hole_barrier_eV": 0.5, "hse06_band_gap_eV": 1.48, "interface_energy_J_per_m2": 0.14, "values_are": "means over the cells", "cells_without_a_result": 0, "barrier_standard_error_eV": 0.14, "barrier_standard_error_is": "from the 0.14 eV by which such a contact's cells usually scatter", "chemical_potentials_against_the_elements_eV": {"Cd": -0.74, "Zn": -0.74, "Te": -0.37, "Hf": -0.63, "Ge": -0.95}, "cells": [{"contact_face": "(001)", "contact_strains_percent": [-0.7, -0.7], "area_angstrom2": 99.8, "formula": "Cd19Ge24Hf44Te47Zn20", "electron_barrier_eV": 0.97, "hole_barrier_eV": 0.5, "interface_energy_J_per_m2": 0.14, "k_mesh": [4, 4, 1], "largest_force_eV_per_angstrom": 0.102, "relaxation_settled": true, "thickest_mixed_layer_angstrom": 0.0, "contact_atoms": 68, "contact_atoms_over_3.6_angstrom_from_the_semiconductors": 46, "structure_from_the_learned_potential": {"lattice_angstrom": [[4.468, 8.936, 0.0], [-8.936, 4.468, 0.0], [-1.988, -2.268, 40.239]], "species": ["Ge", "Hf", "Ge", "Ge", "Hf", "Hf", "Hf", "Ge", "Ge", "Ge", "Ge", "Ge", "Hf", "Hf", "Hf", "Hf", "Hf", "Hf", "Hf", "Hf", "Te", "Te", "Te", "Te", "Te", "Te", "Cd", "Cd", "Cd", "Cd", "Te", "Te", "Te", "Te", "Te", "Zn", "Zn", "Zn", "Zn", "Zn", "Te", "Te", "Te", "Te", "Te", "Cd", "Cd", "Cd", "Cd", "Cd", "Te", "Te", "Te", "Te", "Te", "Zn", "Zn", "Zn", "Zn", "Zn", "Te", "Te", "Te", "Te", "Te", "Cd", "Cd", "Cd", "Cd", "Cd", "Te", "Te", "Te", "Te", "Te", "Zn", "Zn", "Zn", "Zn", "Zn", "Te", "Te", "Te", "Te", "Te", "Cd", "Cd", "Cd", "Cd", "Cd", "Te", "Te", "Te", "Te", "Te", "Zn", "Zn", "Zn", "Te", "Zn", "Te", "Te", "Te", "Te", "Te", "Zn", "Hf", "Hf", "Hf", "Hf", "Hf", "Hf", "Hf", "Hf", "Ge", "Ge", "Ge", "Ge", "Hf", "Ge", "Ge", "Ge", "Ge", "Hf", "Hf", "Hf", "Hf", "Hf", "Hf", "Hf", "Hf", "Hf", "Hf", "Hf", "Ge", "Ge", "Ge", "Ge", "Ge", "Ge", "Ge", "Ge", "Hf", "Hf", "Hf", "Hf", "Hf", "Hf", "Hf", "Hf", "Hf", "Hf", "Hf", "Hf"], "cartesian_positions_angstrom": [[-2.342, 8.327, -17.196], [-4.548, 6.656, -17.207], [-6.225, 8.835, -17.17], [-2.875, 4.44, -17.165], [-0.085, 4.405, -17.182], [-2.309, 11.118, -17.165], [2.151, 8.868, -17.149], [-4.049, 2.128, -17.112], [-6.698, 4.969, -17.107], [-0.035, 7.148, -17.076], [-0.124, 1.664, -17.069], [-5.068, 11.139, -17.044], [-2.092, 6.222, -15.356], [-2.013, 2.508, -15.335], [-4.15, 13.011, -15.317], [-0.427, 9.252, -15.319], [-4.059, 9.1, -15.309], [1.742, 6.19, -15.299], [-7.091, 7.154, -15.291], [-4.9, 4.151, -15.227], [-2.343, 11.104, -14.166], [-0.278, 4.372, -14.086], [2.202, 8.782, -13.988], [-7.024, 5.31, -13.213], [-5.872, 9.066, -13.198], [-1.98, 7.983, -13.203], [-3.864, 5.693, -12.842], [-3.74, 2.634, -12.762], [2.27, 6.6, -10.982], [-6.82, 6.732, -10.571], [-4.092, 11.288, -10.274], [-0.195, 11.128, -10.21], [-0.287, 6.649, -10.206], [-0.502, 2.283, -10.163], [-4.177, 6.638, -10.132], [0.018, 8.886, -8.787], [-0.048, 0.032, -8.717], [-4.449, 4.339, -8.714], [-0.079, 4.47, -8.672], [-4.363, 9.167, -8.702], [-6.711, 4.491, -7.245], [2.266, 4.464, -7.307], [2.198, 8.916, -7.235], [-2.276, 4.466, -7.171], [-2.186, 8.942, -7.222], [-2.234, 11.169, -5.514], [-6.702, 6.702, -5.514], [2.234, 6.702, -5.514], [-2.234, 2.234, -5.514], [-2.234, 6.702, -5.514], [0.0, 11.169, -3.791], [-4.468, 6.702, -3.791], [-4.468, 11.169, -3.791], [0.0, 2.234, -3.791], [0.0, 6.702, -3.791], [-4.468, 4.468, -2.326], [-4.468, 8.936, -2.326], [0.0, 0.0, -2.326], [0.0, 4.468, -2.326], [0.0, 8.936, -2.326], [-6.702, 4.468, -0.862], [2.234, 4.468, -0.862], [2.234, 8.936, -0.862], [-2.234, 4.468, -0.862], [-2.234, 8.936, -0.862], [-2.234, 11.169, 0.862], [-6.702, 6.702, 0.862], [2.234, 6.702, 0.862], [-2.234, 2.234, 0.862], [-2.234, 6.702, 0.862], [0.0, 11.169, 2.586], [-4.468, 6.702, 2.586], [-4.468, 11.169, 2.586], [0.0, 2.234, 2.586], [0.0, 6.702, 2.586], [-4.468, 4.468, 4.05], [-4.468, 8.936, 4.05], [0.0, 0.0, 4.05], [0.0, 4.468, 4.05], [0.0, 8.936, 4.05], [-6.702, 4.468, 5.514], [2.234, 4.468, 5.514], [2.234, 8.936, 5.514], [-2.234, 4.468, 5.514], [-2.234, 8.936, 5.514], [-2.157, 11.143, 7.284], [-6.62, 6.694, 7.246], [2.273, 6.695, 7.243], [-2.391, 2.192, 7.262], [-2.31, 6.695, 7.238], [-0.016, 6.971, 8.84], [-4.464, 2.785, 8.989], [-4.413, 11.466, 8.959], [-4.49, 6.577, 9.078], [-0.035, 2.144, 8.977], [-4.454, 9.031, 9.246], [-0.306, 4.612, 9.65], [-4.189, 2.077, 11.454], [1.605, 4.48, 11.687], [0.208, 2.026, 11.641], [-1.266, 8.813, 11.711], [-2.232, 4.986, 11.801], [2.555, 8.273, 11.836], [-6.544, 4.364, 12.536], [-4.302, 8.836, 12.761], [-2.059, 2.12, 12.862], [0.561, 9.2, 13.823], [-0.234, 4.034, 13.837], [-2.262, 7.008, 13.847], [2.621, 6.238, 13.86], [-3.938, 3.899, 13.865], [-6.217, 6.988, 13.859], [-2.419, 10.702, 13.873], [-0.192, 0.33, 13.917], [-4.334, 6.076, 15.577], [-4.268, 11.592, 15.619], [-0.366, 11.108, 15.693], [0.692, 2.109, 15.696], [-6.537, 4.376, 15.705], [-2.005, 4.895, 15.695], [1.848, 4.431, 15.703], [2.324, 8.318, 15.712], [-1.517, 8.786, 15.716], [0.163, 6.606, 15.75], [-4.305, 8.838, 15.734], [-2.07, 2.141, 15.769], [-2.49, 10.728, 17.533], [-0.231, 4.017, 17.574], [-0.181, 0.298, 17.54], [-2.434, 7.002, 17.544], [-6.11, 6.957, 17.521], [0.565, 9.204, 17.579], [-3.956, 3.985, 17.533], [2.761, 6.208, 17.552], [-4.263, 11.609, 19.401], [-2.021, 4.908, 19.402], [-4.344, 6.072, 19.392], [2.356, 8.3, 19.41], [0.709, 2.094, 19.393], [-1.538, 8.793, 19.394], [-0.375, 11.122, 19.39], [1.873, 4.428, 19.404], [-6.535, 4.374, 19.394], [0.167, 6.607, 19.415], [-4.302, 8.841, 19.398], [-2.067, 2.139, 19.408], [-2.482, 10.714, 21.236], [-0.228, 4.034, 21.263], [-0.198, 0.309, 21.242], [-2.406, 7.008, 21.253], [-6.126, 6.986, 21.232], [0.563, 9.182, 21.267], [-3.932, 3.961, 21.236], [2.755, 6.205, 21.294]]}, "structure_relaxed_in_r2scan": {"lattice_angstrom": [[4.468, 8.936, 0.0], [-8.936, 4.468, 0.0], [-1.99, -2.264, 40.224]], "species": ["Ge", "Hf", "Ge", "Ge", "Hf", "Hf", "Hf", "Ge", "Ge", "Ge", "Ge", "Ge", "Hf", "Hf", "Hf", "Hf", "Hf", "Hf", "Hf", "Hf", "Te", "Te", "Te", "Te", "Te", "Te", "Cd", "Cd", "Cd", "Cd", "Te", "Te", "Te", "Te", "Te", "Zn", "Zn", "Zn", "Zn", "Zn", "Te", "Te", "Te", "Te", "Te", "Cd", "Cd", "Cd", "Cd", "Cd", "Te", "Te", "Te", "Te", "Te", "Zn", "Zn", "Zn", "Zn", "Zn", "Te", "Te", "Te", "Te", "Te", "Cd", "Cd", "Cd", "Cd", "Cd", "Te", "Te", "Te", "Te", "Te", "Zn", "Zn", "Zn", "Zn", "Zn", "Te", "Te", "Te", "Te", "Te", "Cd", "Cd", "Cd", "Cd", "Cd", "Te", "Te", "Te", "Te", "Te", "Zn", "Zn", "Zn", "Te", "Zn", "Te", "Te", "Te", "Te", "Te", "Zn", "Hf", "Hf", "Hf", "Hf", "Hf", "Hf", "Hf", "Hf", "Ge", "Ge", "Ge", "Ge", "Hf", "Ge", "Ge", "Ge", "Ge", "Hf", "Hf", "Hf", "Hf", "Hf", "Hf", "Hf", "Hf", "Hf", "Hf", "Hf", "Ge", "Ge", "Ge", "Ge", "Ge", "Ge", "Ge", "Ge", "Hf", "Hf", "Hf", "Hf", "Hf", "Hf", "Hf", "Hf", "Hf", "Hf", "Hf", "Hf"], "cartesian_positions_angstrom": [[-2.351, 8.334, -17.197], [-4.547, 6.643, -17.256], [-6.223, 8.818, -17.173], [-2.867, 4.446, -17.134], [-0.077, 4.402, -17.214], [-2.296, 11.116, -17.195], [2.155, 8.87, -17.182], [-4.043, 2.122, -17.121], [-6.706, 4.962, -17.125], [-0.028, 7.153, -17.075], [-0.128, 1.657, -17.074], [-5.066, 11.133, -17.05], [-2.092, 6.28, -15.347], [-2.003, 2.485, -15.312], [-4.166, 13.0, -15.308], [-0.407, 9.258, -15.312], [-4.112, 9.05, -15.304], [1.746, 6.174, -15.286], [-7.08, 7.108, -15.298], [-4.891, 4.159, -15.239], [-2.356, 11.092, -14.216], [-0.277, 4.378, -14.118], [2.2, 8.759, -14.016], [-7.007, 5.287, -13.207], [-5.888, 9.057, -13.18], [-1.992, 8.003, -13.186], [-3.845, 5.676, -12.869], [-3.72, 2.652, -12.776], [2.27, 6.609, -10.933], [-6.817, 6.76, -10.569], [-4.085, 11.295, -10.278], [-0.209, 11.136, -10.224], [-0.293, 6.643, -10.206], [-0.503, 2.284, -10.17], [-4.178, 6.648, -10.14], [0.029, 8.89, -8.791], [-0.041, 0.039, -8.713], [-4.444, 4.346, -8.72], [-0.074, 4.462, -8.668], [-4.363, 9.186, -8.689], [-6.704, 4.489, -7.249], [2.268, 4.464, -7.304], [2.206, 8.915, -7.236], [-2.272, 4.466, -7.174], [-2.179, 8.944, -7.226], [-2.234, 11.169, -5.514], [-6.702, 6.702, -5.514], [2.234, 6.702, -5.514], [-2.234, 2.234, -5.514], [-2.234, 6.702, -5.514], [0.0, 11.169, -3.791], [-4.468, 6.702, -3.791], [-4.468, 11.169, -3.791], [0.0, 2.234, -3.791], [0.0, 6.702, -3.791], [-4.468, 4.468, -2.326], [-4.468, 8.936, -2.326], [0.0, 0.0, -2.326], [0.0, 4.468, -2.326], [0.0, 8.936, -2.326], [-6.702, 4.468, -0.862], [2.234, 4.468, -0.862], [2.234, 8.936, -0.862], [-2.234, 4.468, -0.862], [-2.234, 8.936, -0.862], [-2.234, 11.169, 0.862], [-6.702, 6.702, 0.862], [2.234, 6.702, 0.862], [-2.234, 2.234, 0.862], [-2.234, 6.702, 0.862], [0.0, 11.169, 2.586], [-4.468, 6.702, 2.586], [-4.468, 11.169, 2.586], [0.0, 2.234, 2.586], [0.0, 6.702, 2.586], [-4.468, 4.468, 4.05], [-4.468, 8.936, 4.05], [0.0, 0.0, 4.05], [0.0, 4.468, 4.05], [0.0, 8.936, 4.05], [-6.702, 4.468, 5.514], [2.234, 4.468, 5.514], [2.234, 8.936, 5.514], [-2.234, 4.468, 5.514], [-2.234, 8.936, 5.514], [-2.164, 11.144, 7.271], [-6.617, 6.698, 7.236], [2.282, 6.694, 7.228], [-2.402, 2.196, 7.266], [-2.301, 6.693, 7.228], [-0.005, 6.972, 8.844], [-4.478, 2.784, 9.013], [-4.41, 11.472, 8.955], [-4.484, 6.581, 9.068], [-0.036, 2.13, 8.976], [-4.446, 9.036, 9.216], [-0.295, 4.604, 9.61], [-4.204, 2.088, 11.49], [1.618, 4.46, 11.707], [0.159, 2.06, 11.642], [-1.274, 8.814, 11.701], [-2.233, 4.995, 11.799], [2.563, 8.263, 11.821], [-6.534, 4.369, 12.558], [-4.292, 8.839, 12.816], [-2.067, 2.125, 12.911], [0.548, 9.196, 13.821], [-0.236, 4.032, 13.841], [-2.232, 6.987, 13.841], [2.602, 6.262, 13.851], [-3.924, 3.892, 13.861], [-6.216, 6.982, 13.824], [-2.4, 10.71, 13.846], [-0.209, 0.345, 13.896], [-4.345, 6.091, 15.584], [-4.257, 11.587, 15.619], [-0.351, 11.111, 15.695], [0.68, 2.108, 15.693], [-6.536, 4.377, 15.772], [-2.013, 4.902, 15.703], [1.847, 4.438, 15.714], [2.335, 8.321, 15.71], [-1.516, 8.782, 15.729], [0.165, 6.61, 15.818], [-4.3, 8.842, 15.773], [-2.068, 2.144, 15.775], [-2.478, 10.728, 17.544], [-0.238, 4.009, 17.567], [-0.186, 0.28, 17.546], [-2.447, 7.001, 17.549], [-6.12, 6.952, 17.528], [0.57, 9.208, 17.574], [-3.954, 3.995, 17.546], [2.77, 6.211, 17.546], [-4.257, 11.605, 19.396], [-2.012, 4.907, 19.402], [-4.351, 6.079, 19.392], [2.346, 8.299, 19.409], [0.704, 2.088, 19.392], [-1.536, 8.789, 19.399], [-0.369, 11.13, 19.388], [1.873, 4.429, 19.392], [-6.534, 4.37, 19.393], [0.17, 6.607, 19.404], [-4.305, 8.845, 19.39], [-2.068, 2.136, 19.413], [-2.467, 10.712, 21.232], [-0.221, 4.03, 21.257], [-0.208, 0.302, 21.231], [-2.414, 7.003, 21.242], [-6.138, 7.001, 21.228], [0.563, 9.197, 21.258], [-3.926, 3.965, 21.242], [2.743, 6.197, 21.275]]}}], "notes_on_the_results": {"notes": ["in cell 1 the two interfaces together are rich in the semiconductor's anions, as the search could choose among a face's endings and add atoms; a real contact with fewer to draw on could have another barrier", "the chemical potentials given are in the middle of the range that the two crystals allow; the search could add or remove atoms at those, as if from a reservoir, and the interface energy includes what that gained; had the two crystals been their only source, with pure elements left over, the same cells would give about 1.0 J/m², or less if those elements reacted in turn"]}, "run_times": ["structure search with the learned potential PET-MAD, 2 runs (154 to 163 atoms): 1,228 to 1,362 s each on 16 vCPUs (AMD EPYC).", "r²SCAN relaxation in our DFT code (154 atoms): 704 s on 16 vCPUs (Intel Xeon).", "r²SCAN single point in our DFT code (154 atoms): 1,800 s on 60 vCPUs (AMD EPYC)."]}